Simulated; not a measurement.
{"formula": "Pb2SnO4", "space_group": "P4_2/mbc", "property": "infrared spectrum", "method": {"name": "r²SCAN, from the harmonic vibrations at Γ and the Born charges", "program": "dft", "known_error": "In our tests of r²SCAN on 200 measured infrared and Raman lines of 41 crystals, half of the frequencies were within 1.6% and nine in ten within 7%, soft ones worst, but no intensity was compared with a measurement."}, "notes": ["By symmetry, the optical modes are 5A1g + 7B1g + 5B2g + 9Eg, seen in Raman spectra alone; 4A2u + 12Eu, seen in infrared spectra alone; and 3A1u + 7A2g + 5B1u + 3B2u, seen in neither.", "Only a few kinds of bond are examined in naming a mode's motion, so it may also stretch others.", "The lines are at their harmonic, transverse frequencies. Stability away from Γ wasn't calculated. Intensities are areas, averaged over directions and for a mole of the formula as it's written. A relative one has the largest as 100, and is null where symmetry forbids the line. Brackets give the direction of the field that is absorbed. Only the main shares of the kinetic energy are given.", "The values leave out spin–orbit coupling.", "The remaining notes are on the crystal's structure and ground state.", "The gap in r²SCAN is typically 20 to 30% too narrow, by our tests.", "With spin–orbit coupling a gap in r²SCAN is usually too narrow, so it needn't be nearer the real one than the gap without."], "caution": "Some of these results are doubtful; see the notes after them.", "values": {"infrared_active_lines": 16, "strongest_line_cm-1": 411, "its_intensity_km_per_mol": 1517, "total_intensity_km_per_mol": 5464, "highest_polar_longitudinal_frequency_cm-1": 602, "lines": [{"frequency_cm-1": 35, "symmetry": "Eg", "relative_intensity": null, "raman_active": true, "kinetic_energy": "Pb 83%"}, {"frequency_cm-1": 46, "symmetry": "B1u", "relative_intensity": null, "raman_active": false, "kinetic_energy": "Pb 79%"}, {"frequency_cm-1": 55, "symmetry": "A2g", "relative_intensity": null, "raman_active": false, "kinetic_energy": "Pb 90%"}, {"frequency_cm-1": 56, "symmetry": "B1g", "relative_intensity": null, "raman_active": true, "kinetic_energy": "Pb 86%"}, {"frequency_cm-1": 60, "symmetry": "Eu (⊥ c)", "relative_intensity": 0, "raman_active": false, "kinetic_energy": "Pb 75%, Sn 17%"}, {"frequency_cm-1": 69, "symmetry": "Eu (⊥ c)", "relative_intensity": 3, "raman_active": false, "kinetic_energy": "Pb 93%"}, {"frequency_cm-1": 76, "symmetry": "B1g", "relative_intensity": null, "raman_active": true, "kinetic_energy": "Pb 99%"}, {"frequency_cm-1": 79, "symmetry": "A1g", "relative_intensity": null, "raman_active": true, "kinetic_energy": "Pb 99%"}, {"frequency_cm-1": 82, "symmetry": "Eg", "relative_intensity": null, "raman_active": true, "kinetic_energy": "Pb 71%, Sn 21%"}, {"frequency_cm-1": 85, "symmetry": "A2u (∥ c)", "relative_intensity": 2, "raman_active": false, "kinetic_energy": "Sn 47%, Pb 27%, O 26%"}, {"frequency_cm-1": 86, "symmetry": "A2g", "relative_intensity": null, "raman_active": false, "kinetic_energy": "Pb 92%"}, {"frequency_cm-1": 93, "symmetry": "Eu (⊥ c)", "relative_intensity": 0, "raman_active": false, "kinetic_energy": "Pb 88%"}, {"frequency_cm-1": 94, "symmetry": "B2g", "relative_intensity": null, "raman_active": true, "kinetic_energy": "Pb 97%"}, {"frequency_cm-1": 97, "symmetry": "B1u", "relative_intensity": null, "raman_active": false, "kinetic_energy": "Sn 65%, Pb 18%, O 17%"}, {"frequency_cm-1": 110, "symmetry": "Eg", "relative_intensity": null, "raman_active": true, "kinetic_energy": "O 56%, Sn 23%, Pb 21%"}, {"frequency_cm-1": 115, "symmetry": "A1u", "relative_intensity": null, "raman_active": false, "kinetic_energy": "Pb 100%"}, {"frequency_cm-1": 120, "symmetry": "B2u", "relative_intensity": null, "raman_active": false, "kinetic_energy": "Pb 99%"}, {"frequency_cm-1": 129, "symmetry": "A1g", "relative_intensity": null, "raman_active": true, "kinetic_energy": "Pb 98%"}, {"frequency_cm-1": 135, "symmetry": "B2g", "relative_intensity": null, "raman_active": true, "kinetic_energy": "Pb 98%"}, {"frequency_cm-1": 139, "symmetry": "Eu (⊥ c)", "relative_intensity": 0, "raman_active": false, "kinetic_energy": "Sn 45%, O 35%, Pb 21%"}, {"frequency_cm-1": 143, "symmetry": "B1u", "relative_intensity": null, "raman_active": false, "kinetic_energy": "O 94%"}, {"frequency_cm-1": 159, "symmetry": "A2u (∥ c)", "relative_intensity": 6, "raman_active": false, "kinetic_energy": "O 81%, Sn 18%"}, {"frequency_cm-1": 167, "symmetry": "Eg", "relative_intensity": null, "raman_active": true, "kinetic_energy": "Sn 64%, O 35%"}, {"frequency_cm-1": 176, "symmetry": "Eu (⊥ c)", "relative_intensity": 17, "raman_active": false, "kinetic_energy": "Sn 40%, Pb 39%, O 22%"}, {"frequency_cm-1": 188, "symmetry": "A2g", "relative_intensity": null, "raman_active": false, "kinetic_energy": "O 80%"}, {"frequency_cm-1": 193, "symmetry": "B1g", "relative_intensity": null, "raman_active": true, "kinetic_energy": "O 78%"}, {"frequency_cm-1": 199, "symmetry": "Eg", "relative_intensity": null, "raman_active": true, "kinetic_energy": "Sn 73%, Pb 21%"}, {"frequency_cm-1": 245, "symmetry": "Eu (⊥ c)", "relative_intensity": 0, "raman_active": false, "kinetic_energy": "O 78%, Sn 17%"}, {"frequency_cm-1": 273, "symmetry": "A1g", "relative_intensity": null, "raman_active": true, "kinetic_energy": "O 98%"}, {"frequency_cm-1": 290, "symmetry": "B1g", "relative_intensity": null, "raman_active": true, "kinetic_energy": "Sn 67%, O 31%"}, {"frequency_cm-1": 299, "symmetry": "A2g", "relative_intensity": null, "raman_active": false, "kinetic_energy": "Sn 82%"}, {"frequency_cm-1": 301, "symmetry": "B1g", "relative_intensity": null, "raman_active": true, "kinetic_energy": "O 85%"}, {"frequency_cm-1": 316, "symmetry": "Eu (⊥ c)", "relative_intensity": 25, "raman_active": false, "kinetic_energy": "O 91%"}, {"frequency_cm-1": 335, "symmetry": "B2g", "relative_intensity": null, "raman_active": true, "kinetic_energy": "O 96%"}, {"frequency_cm-1": 344, "symmetry": "A2g", "relative_intensity": null, "raman_active": false, "kinetic_energy": "O 98%"}, {"frequency_cm-1": 348, "symmetry": "Eu (⊥ c)", "relative_intensity": 46, "raman_active": false, "kinetic_energy": "O 77%, Sn 21%"}, {"frequency_cm-1": 375, "symmetry": "Eg", "relative_intensity": null, "raman_active": true, "kinetic_energy": "O 100%", "motion": "stretches Sn–O"}, {"frequency_cm-1": 398, "symmetry": "A1u", "relative_intensity": null, "raman_active": false, "kinetic_energy": "O 100%", "motion": "stretches Sn–O"}, {"frequency_cm-1": 405, "symmetry": "B1u", "relative_intensity": null, "raman_active": false, "kinetic_energy": "O 85%", "motion": "stretches Sn–O"}, {"frequency_cm-1": 411, "symmetry": "A2u (∥ c)", "relative_intensity": 100, "raman_active": false, "kinetic_energy": "O 85%", "motion": "stretches Sn–O"}, {"frequency_cm-1": 413, "symmetry": "Eu (⊥ c)", "relative_intensity": 23, "raman_active": false, "kinetic_energy": "O 97%", "motion": "stretches Sn–O"}, {"frequency_cm-1": 434, "symmetry": "B2u", "relative_intensity": null, "raman_active": false, "kinetic_energy": "O 100%", "motion": "stretches Sn–O"}, {"frequency_cm-1": 437, "symmetry": "Eg", "relative_intensity": null, "raman_active": true, "kinetic_energy": "O 95%"}, {"frequency_cm-1": 461, "symmetry": "A1g", "relative_intensity": null, "raman_active": true, "kinetic_energy": "O 100%", "motion": "stretches Sn–O"}, {"frequency_cm-1": 464, "symmetry": "Eu (⊥ c)", "relative_intensity": 86, "raman_active": false, "kinetic_energy": "O 86%", "motion": "stretches Sn–O"}, {"frequency_cm-1": 486, "symmetry": "A2u (∥ c)", "relative_intensity": 22, "raman_active": false, "kinetic_energy": "O 97%"}, {"frequency_cm-1": 489, "symmetry": "B1u", "relative_intensity": null, "raman_active": false, "kinetic_energy": "O 96%"}, {"frequency_cm-1": 494, "symmetry": "A2g", "relative_intensity": null, "raman_active": false, "kinetic_energy": "O 95%", "motion": "stretches Sn–O"}, {"frequency_cm-1": 503, "symmetry": "Eg", "relative_intensity": null, "raman_active": true, "kinetic_energy": "O 97%", "motion": "stretches Sn–O"}, {"frequency_cm-1": 522, "symmetry": "B2g", "relative_intensity": null, "raman_active": true, "kinetic_energy": "O 100%", "motion": "stretches Sn–O"}, {"frequency_cm-1": 523, "symmetry": "Eg", "relative_intensity": null, "raman_active": true, "kinetic_energy": "O 92%", "motion": "stretches Sn–O"}, {"frequency_cm-1": 534, "symmetry": "B1g", "relative_intensity": null, "raman_active": true, "kinetic_energy": "O 94%", "motion": "stretches Sn–O"}, {"frequency_cm-1": 550, "symmetry": "Eu (⊥ c)", "relative_intensity": 24, "raman_active": false, "kinetic_energy": "O 97%"}, {"frequency_cm-1": 561, "symmetry": "Eu (⊥ c)", "relative_intensity": 5, "raman_active": false, "kinetic_energy": "O 91%", "motion": "stretches Sn–O"}, {"frequency_cm-1": 563, "symmetry": "B1g", "relative_intensity": null, "raman_active": true, "kinetic_energy": "O 99%"}, {"frequency_cm-1": 571, "symmetry": "B2u", "relative_intensity": null, "raman_active": false, "kinetic_energy": "O 99%", "motion": "stretches Sn–O"}, {"frequency_cm-1": 581, "symmetry": "A1u", "relative_intensity": null, "raman_active": false, "kinetic_energy": "O 100%", "motion": "stretches Sn–O"}, {"frequency_cm-1": 605, "symmetry": "A2g", "relative_intensity": null, "raman_active": false, "kinetic_energy": "O 98%"}, {"frequency_cm-1": 610, "symmetry": "A1g", "relative_intensity": null, "raman_active": true, "kinetic_energy": "O 99%", "motion": "stretches Sn–O"}, {"frequency_cm-1": 615, "symmetry": "B2g", "relative_intensity": null, "raman_active": true, "kinetic_energy": "O 99%", "motion": "stretches Sn–O"}]}, "structure": {"cell": {"a": 8.807, "c": 6.347}, "sites": [["Pb", "8h", 0.1431, 0.1617, 0], ["Sn", "4d", 0, 0.5, 0.25], ["O", "8g", 0.335, 0.835, 0.25], ["O", "8h", 0.0962, 0.6231, 0]], "relaxed_in": "r²SCAN", "starting_structure": "a calculated one from the Materials Project"}, "ground_state": {"method": "r²SCAN", "program": "dft", "energy_above_hull_meV_per_atom": 0, "magnetic_order": "none"}, "notes_on_the_results": {"notes": ["The second strongest line, at 464 cm⁻¹, is 86% as strong as the strongest, so a small error could make them change places.", "The Born charges, as means over directions and each element's atoms, are 2.81 for Pb, 4.02 for Sn and −2.41 for O. A line's dipole needn't follow from the mean Born charges, since their principal values run from 2.28 to 3.45 for Pb and from −3.64 to −1.09 for O.", "The remaining notes are on the crystal's structure and ground state.", "The ground state's band edges weren't searched for again with spin–orbit coupling, so its gap with that may be too wide."]}, "run_times": {"this_property": ["r²SCAN DFPT Γ-point phonons, permittivity and Born charges with their ground state (28 atoms, 45 k-points, further k-points of its own for the field's response): 2.2 min on 16 vCPUs (AMD EPYC)."]}}